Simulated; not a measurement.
{"material": "amorphous C₈₀H₂₀ at 2.796 g/cm³", "family": "covalent amorphous films", "design": {"base": "C", "second": "H", "second_percent": 20, "third": null, "third_percent": 0, "fourth": null, "fourth_percent": 0, "packing": 92}, "nominal_atomic_percent": {"C": 80.0, "H": 20.0}, "method": "One cell of this glass, which learned potentials quenched from the melt and DFT then relaxed. One cell's values scatter about the glass's. Springs hindered gas molecules from forming while it was hot, and where there is Si they also hinder any O from bonding to C or H. The density is an input. So fast a quench leaves far more dangling bonds than a real film has, and the composition may really crystallise or unmix. VASP then calculated the cells in r²SCAN+rVV10 at one k-point, without spin. A cell counts as relaxed if no force is over 0.15 eV/Å. A learned potential proposes how the ions follow a strain or a field, and directions in which it slides are pinned. That can leave one cell's modulus a fifth too high. The moduli are Voigt's averages, an upper bound. Neighbours are counted within 0.4 Å of the sum of their covalent radii but not across four-membered rings, and their means are over the atoms other than hydrogen. The mean bond length averages each kind of bond's median, and leaves out bonds to hydrogen. The formation energy is from the elements' crystals and molecules, whose runs had their own cutoff and k-meshes, with no correction. The electrons' responses are plain r²SCAN's. The spectrum is of independent electrons on a finer mesh, with the empty bands raised by HSE06's shift. The index is at 633 nm, from ε∞ in a finite field, with that spectrum's dispersion. A defect's absorption can pull a cell's index below √ε∞.", "check_against_measurements": {"summary": "Against measurements on deposited films, at their measured densities, this method's mean error, and its root-mean-square error in a change, were: Young's modulus 15% high and 31% (9 cases, and 4 with no value); index 31% high and 76% (10 cases, and 7 with no value); dielectric constant κ 4% low and 23% (13 cases, and 1 with no value). Over amorphous materials of all sorts, they were 1% high and 2% for 50 bond lengths, and 1% high and 13% for 53 coordination numbers. The index did no better than predicting no change. No formation energy or thermal conductivity was compared.", "properties": {"Young's modulus": {"bar": "missed, with an error in a change of 31%, against a bar of 22% and 143% for predicting no change", "least_change_taken_as_resolved": "37%"}, "dielectric constant κ": {"bar": "missed, with an error in a change of 23%, against a bar of 15% and 40% for predicting no change", "least_change_taken_as_resolved": "27%"}, "mean bond length": {"bar": "missed, with an error in a change of 2.7% among films, against a bar of 2% and 22% for predicting no change", "least_change_taken_as_resolved": "4%"}, "mean coordination number": {"bar": "missed, with an error in a change of 13% (15% among films), against a bar of 10% and 69% for predicting no change", "least_change_taken_as_resolved": "17%"}}, "failed": {"refractive index": "an error in a change of 76%, against a bar of 3.5% and 18% for predicting no change"}}, "atoms_in_the_cell": {"C": 94, "H": 24}, "density_g_per_cm3": 2.796, "youngs_modulus_gpa": 544.188, "mean_coordination": 3.681, "mean_bond_length_angstrom": 1.502, "formation_energy_ev_per_atom": 0.441, "pressure_gpa": 20.232, "bulk_modulus_gpa": 313.647, "shear_modulus_gpa": 224.717, "hse06_gap_between_levels_at_gamma_ev": 0.493, "failures": ["It gave no response to a field. Its gap in r²SCAN is under 0.25 eV, which is too narrow for a finite field."], "structure_from_the_learned_potential": {"cubic_cell_side_angstrom": 8.815, "positions_angstrom": {"C": [[3.305, 7.821, 8.065], [3.22, 7.061, 0.522], [0.186, 4.625, 4.244], [1.573, 0.504, 0.244], [8.397, 7.563, 0.883], [6.381, 5.893, 2.392], [3.765, 8.339, 2.59], [2.316, 7.37, 7.113], [1.017, 7.533, 7.591], [0.19, 3.182, 4.161], [8.463, 6.015, 0.81], [8.139, 5.308, 5.317], [5.191, 4.409, 4.413], [8.315, 0.196, 5.096], [2.967, 7.285, 3.254], [0.309, 2.283, 6.108], [0.361, 6.215, 5.814], [2.914, 3.81, 6.614], [4.116, 4.691, 6.712], [5.237, 3.849, 5.908], [1.613, 2.856, 1.214], [8.596, 2.076, 8.74], [7.767, 3.371, 0.182], [5.965, 1.23, 0.878], [2.776, 0.509, 8.403], [7.731, 5.206, 1.943], [1.14, 5.767, 0.981], [7.464, 7.616, 4.41], [1.646, 5.94, 5.439], [8.771, 7.068, 6.835], [4.076, 6.111, 5.781], [7.399, 2.652, 2.374], [3.967, 5.298, 1.819], [1.961, 5.002, 0.038], [5.36, 6.105, 8.654], [4.248, 1.407, 6.707], [1.646, 3.561, 8.741], [4.765, 7.33, 7.761], [1.306, 5.674, 2.466], [7.412, 0.325, 2.759], [8.228, 0.994, 3.814], [7.612, 3.778, 1.56], [0.747, 0.291, 4.114], [2.946, 2.757, 1.809], [8.395, 1.155, 6.354], [4.522, 7.644, 1.449], [0.908, 7.999, 0.199], [6.446, 3.18, 8.094], [2.692, 6.597, 6.031], [1.728, 7.176, 2.528], [3.34, 5.475, 0.387], [1.834, 7.145, 1.029], [8.757, 5.569, 3.075], [0.711, 7.992, 3.133], [5.39, 8.672, 0.701], [1.762, 4.761, 4.561], [6.946, 1.423, 1.918], [7.405, 7.228, 7.034], [6.569, 3.609, 6.609], [7.775, 4.457, 6.496], [4.497, 4.961, 8.242], [6.948, 6.246, 4.934], [5.091, 6.909, 6.426], [1.787, 1.231, 4.396], [4.141, 0.456, 3.651], [6.409, 1.66, 8.17], [5.735, 1.641, 4.92], [3.625, 2.672, 4.585], [8.424, 7.077, 3.412], [5.202, 6.137, 1.442], [1.254, 2.474, 5.003], [7.84, 1.185, 7.828], [0.246, 3.368, 8.23], [5.427, 0.565, 4.164], [8.146, 2.39, 3.561], [8.332, 8.047, 2.263], [5.182, 3.713, 8.756], [0.14, 3.584, 6.81], [3.127, 1.327, 4.156], [6.393, 8.415, 3.631], [3.523, 5.936, 3.219], [3.456, 3.983, 2.517], [6.414, 6.756, 6.183], [4.698, 2.42, 5.623], [5.341, 8.524, 8.206], [4.495, 5.726, 4.343], [3.162, 1.678, 7.683], [2.579, 2.935, 7.703], [5.527, 0.835, 7.321], [4.432, 3.437, 3.541], [2.409, 3.472, 5.241], [5.975, 5.625, 3.919], [0.852, 1.599, 0.89], [2.395, 4.949, 3.226]], "H": [[1.771, 5.403, 7.858], [7.742, 5.138, 7.33], [5.098, 2.745, 3.029], [4.472, 2.92, 8.659], [6.756, 1.904, 5.005], [3.647, 2.379, 1.091], [6.088, 0.492, 6.455], [7.94, 0.197, 8.196], [3.053, 0.127, 2.015], [3.875, 0.566, 6.11], [7.052, 7.742, 7.881], [5.787, 7.737, 3.081], [0.96, 3.413, 1.883], [1.002, 4.199, 6.581], [6.913, 2.71, 6.145], [0.445, 1.183, 1.8], [5.149, 1.901, 1.113], [6.388, 6.006, 8.367], [7.481, 7.916, 0.457], [6.766, 6.882, 2.404], [5.392, 3.829, 0.999], [2.762, 7.578, 4.275], [8.133, 5.692, 8.658], [2.88, 1.984, 2.546]]}}, "structure_relaxed_by_dft": {"cubic_cell_side_angstrom": 8.815, "positions_angstrom": {"C": [[3.304, 7.828, 8.051], [3.21, 7.043, 0.496], [0.209, 4.623, 4.237], [1.582, 0.499, 0.239], [8.386, 7.568, 0.86], [6.389, 5.875, 2.375], [3.768, 8.362, 2.534], [2.322, 7.387, 7.094], [1.022, 7.534, 7.575], [0.207, 3.181, 4.154], [8.448, 6.015, 0.796], [8.159, 5.294, 5.308], [5.147, 4.479, 4.448], [8.333, 0.183, 5.103], [2.95, 7.323, 3.19], [0.335, 2.269, 6.124], [0.392, 6.203, 5.82], [2.922, 3.79, 6.648], [4.124, 4.406, 6.873], [5.216, 3.878, 5.923], [1.588, 2.852, 1.249], [8.581, 2.064, 8.757], [7.749, 3.342, 0.188], [5.956, 1.212, 0.889], [2.79, 0.509, 8.427], [7.738, 5.208, 1.942], [1.126, 5.77, 0.958], [7.467, 7.612, 4.4], [1.677, 5.962, 5.413], [8.79, 7.054, 6.826], [4.107, 6.534, 5.533], [7.381, 2.664, 2.398], [3.961, 5.315, 1.813], [1.949, 4.991, 0.039], [5.342, 6.071, 8.629], [4.246, 1.433, 6.72], [1.601, 3.556, 8.77], [4.758, 7.312, 7.747], [1.304, 5.679, 2.446], [7.405, 0.315, 2.761], [8.226, 0.992, 3.814], [7.599, 3.771, 1.572], [0.729, 0.283, 4.114], [2.941, 2.76, 1.825], [8.402, 1.151, 6.356], [4.54, 7.633, 1.423], [0.901, 8.003, 0.177], [6.446, 3.174, 8.122], [2.725, 6.68, 5.967], [1.704, 7.178, 2.491], [3.329, 5.454, 0.409], [1.816, 7.135, 0.992], [8.758, 5.566, 3.062], [0.698, 7.996, 3.115], [5.394, 8.655, 0.68], [1.775, 4.769, 4.554], [6.921, 1.423, 1.933], [7.396, 7.182, 7.039], [6.555, 3.621, 6.627], [7.78, 4.445, 6.495], [4.487, 4.879, 8.304], [6.976, 6.234, 4.917], [5.079, 6.929, 6.388], [1.789, 1.217, 4.407], [4.149, 0.452, 3.635], [6.405, 1.651, 8.176], [5.744, 1.631, 4.911], [3.623, 2.681, 4.596], [8.416, 7.074, 3.394], [5.212, 6.131, 1.421], [1.253, 2.478, 5.006], [7.831, 1.17, 7.826], [0.218, 3.361, 8.245], [5.418, 0.547, 4.154], [8.132, 2.397, 3.579], [8.324, 8.045, 2.245], [5.212, 3.677, 0.039], [0.146, 3.574, 6.817], [3.117, 1.326, 4.163], [6.397, 8.403, 3.621], [3.519, 5.974, 3.158], [3.451, 3.994, 2.527], [6.444, 6.733, 6.179], [4.708, 2.424, 5.611], [5.361, 8.506, 8.177], [4.516, 5.846, 4.276], [3.167, 1.725, 7.717], [2.513, 2.923, 7.755], [5.521, 0.846, 7.319], [4.416, 3.479, 3.565], [2.426, 3.465, 5.244], [5.982, 5.636, 3.897], [0.837, 1.59, 0.901], [2.405, 4.964, 3.21]], "H": [[1.791, 5.383, 7.849], [7.764, 5.125, 7.327], [5.126, 2.82, 3.062], [4.503, 2.882, 8.766], [6.772, 1.877, 5.013], [3.625, 2.392, 1.088], [6.083, 0.541, 6.424], [7.935, 0.171, 8.172], [3.09, 0.17, 1.936], [3.843, 0.604, 6.118], [7.028, 7.68, 7.895], [5.783, 7.737, 3.06], [0.946, 3.4, 1.941], [0.988, 4.204, 6.588], [6.886, 2.716, 6.158], [0.447, 1.15, 1.81], [5.127, 1.869, 1.14], [6.372, 5.952, 8.353], [7.457, 7.926, 0.452], [6.783, 6.86, 2.402], [5.47, 3.802, 1.09], [2.734, 7.626, 4.2], [8.106, 5.683, 8.648], [2.895, 1.979, 2.555]]}}, "run_times": ["melt and quenches on learned NEPs in LAMMPS, and an anneal on PET-MAD-S 1.6, 6 runs (113 to 119 atoms): 4,083 to 4,361 s each on 4 vCPUs (Intel Xeon).", "r²SCAN+rVV10 relaxation in VASP, 6 runs (113 to 119 atoms): 299 to 3,768 s each on 16 vCPUs (AMD EPYC).", "r²SCAN response to a field in VASP, with no result, 3 runs: 25 to 49 s each on 16 vCPUs (Intel Xeon).", "r²SCAN+rVV10 elastic constants in VASP, 6 runs (113 to 119 atoms): 377 to 1,240 s each on 16 vCPUs (AMD EPYC, Intel Xeon).", "HSE06 levels in VASP, 4 runs (113 to 119 atoms): 72 to 597 s each on 16 vCPUs (AMD EPYC, Intel Xeon).", "r²SCAN optical spectrum in VASP, 4 runs (113 to 119 atoms): 299 to 668 s each on 16 vCPUs (AMD EPYC, Intel Xeon).", "r²SCAN response to a field in VASP (113 atoms): 1,579 s on 16 vCPUs (AMD EPYC).", "r²SCAN+rVV10 force constants in VASP (113 atoms): 243 s on 16 vCPUs (Intel Xeon)."]}